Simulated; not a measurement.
{"formula": "CsH", "space_group": "Fm-3m", "property": "relaxed structure and ground state", "method": {"name": "revPBE+D3", "program": "dft", "in_general": "The crystal is relaxed with density functional theory in a plane-wave PAW code, using revPBE+D3, with spin. That is revPBE, a GGA functional, with the D3(BJ) correction for dispersion forces. DFT starts from a learned potential's guess (PET-MAD or PET-OMat) where that lies near the starting structure, and from the starting structure too where the guess goes far. A few collinear magnetic orders are tried wherever a moment survives, and the relaxation keeps the starting symmetry unless such an order lowers it. All this is at 0 K, for perfectly ordered crystals, without zero-point energy, spin–orbit coupling or a Hubbard U."}, "structure": {"cell": {"a": 6.406}, "sites": [["Cs", "4a", 0, 0, 0], ["H", "4b", 0.5, 0.5, 0.5]], "relaxed_in": "revPBE+D3", "starting_structure": "a measured one from the Crystallography Open Database", "before_relaxation": {"space_group": "Fm-3m", "cell": {"a": 6.376}, "sites": [["Cs", "4a", 0, 0, 0], ["H", "4b", 0.5, 0.5, 0.5]]}}, "values": {"volume_Å3_per_atom": 32.86, "density_g_per_cm3": 3.38, "formation_energy_eV_per_atom": -0.218, "band_gap_eV": 2.57, "least_direct_gap_eV": 2.57, "magnetic_order": "none"}, "measured": ["Measured at an unlisted temperature: a = 6.376 Å (Wyckoff, Crystal Structures, volume 1, 1963; COD 9008622). The relaxed volume is 1.4% larger."], "notes_on_the_results": {"notes": ["Relaxed CsH: space group Fm-3m, 2 atoms in the primitive cell, 32.86 Å³ per atom, 3.38 g/cm³", "Neighbours: Cs has 6 H at 3.20 Å [CsH₆ octahedron]. H has 6 Cs at 3.20 Å.", "Formation energy: −0.218 eV per atom, from bcc Cs (space group Im-3m) and H₂ molecules.", "Magnetism: no moments survive from a start with parallel spins.", "Band gap (revPBE+D3): 2.57 eV, direct, at L."]}, "run_times": {"this_calculation": ["revPBE+D3 single point (2 atoms, 5×5×5 k-mesh, spin-polarised): 2 s on 4 vCPUs (AMD EPYC).", "revPBE+D3 relaxation, 3 runs (2 atoms): from 2 s (5×5×5 k-mesh, 2 steps) to 3 s (5×5×5 k-mesh, 4 steps) on 4 vCPUs (AMD EPYC), summing to 7 s.", "revPBE+D3 single point with band energies, 3 runs (2 atoms, 5×5×5 k-mesh): from 1 s (bands at 47 k-points) to 1 s (bands at 7 k-points) on 4 vCPUs (AMD EPYC), summing to 3 s.", "s-dftd3, D3 dispersion energies at several volumes (2 atoms): 1 s on 4 vCPUs (AMD EPYC).", "Together these used 52 vCPU-seconds."]}}